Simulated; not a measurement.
{"formula": "SrCeAg2Br8", "space_group": "P-1", "property": "Bader charges", "method": {"name": "r²SCAN+rVV10, with Bader's analysis of the density", "program": "our DFT code", "known_error": "In our tests on over 100 crystals, our DFT code's and VASP's mean charges of an element differed by 0.01 e in the median, and by about 0.3 e at most, in perchlorates, where our DFT code's match a calculation with all the electrons."}, "notes": ["Sites are numbered by element in the order of the structure's list, and are given only where an element's atoms differ by 0.05 e or more.", "A Bader charge is not an oxidation state: in a salt it's usually smaller, and in an alloy it also counts how the atoms share the space.", "Our own script averages the atoms' charges, and gives any maximum of the density on a bond between two like atoms of a non-metal or metalloid to those atoms.", "The remaining notes are on the crystal's structure and ground state.", "r²SCAN leaves the 4f electron of trivalent Ce at the Fermi level, which can make an insulator a metal. A partly filled 4f shell has several states in r²SCAN, and a calculation can end in one that is up to 0.1 eV per atom above the lowest.", "r²SCAN+rVV10 puts Cu's and Ag's filled d levels too high, so such a compound's gap is typically 1 to 2 eV too narrow, and can close."], "caution": "The crystal's structure or ground state is in some doubt; see the notes after the results.", "values": {"mean_charges_e": {"Ag": 0.5, "Sr": 1.6, "Ce": 2.04, "Br": -0.58}, "charges_of_unlike_sites_e": {"Br1": -0.63, "Br2": -0.61, "Br3": -0.48, "Br4": -0.61}, "mean_basin_volumes_Å3": {"Ag": 22.9, "Sr": 19.9, "Ce": 18.8, "Br": 37.1}}, "structure": {"cell": {"a": 6.736, "b": 6.874, "c": 8.922, "alpha": 109.04, "beta": 89.92, "gamma": 101.57}, "sites": [["Ag", "2i", 0.5105, 0.7093, 0.192], ["Sr", "1a", 0, 0, 0], ["Ce", "1b", 0, 0, 0.5], ["Br", "2i", 0.0848, 0.7251, 0.201], ["Br", "2i", 0.1272, 0.7671, 0.6705], ["Br", "2i", 0.3848, 0.2418, 0.5167], ["Br", "2i", 0.4227, 0.262, 0.0875]], "relaxed_in": "r²SCAN+rVV10", "starting_structure": "a calculated one from the Alexandria database"}, "ground_state": {"method": "r²SCAN+rVV10", "program": "our DFT code", "energy_above_hull_meV_per_atom": 55, "magnetic_order": "none"}, "notes_on_the_results": {"notes": ["The remaining notes are on the crystal's structure and ground state.", "Its Ce comes out tetravalent, with no moment, which is doubtful in a compound without N, O, F or Cl: in our tests Ce was trivalent in all 30 such compounds that had a gap and a measured structure, though most of their formulas ask for that. So the real crystal, if it exists, may have moments on Ce, and then a narrower gap or none, whatever the method's usual error."]}, "run_times": {"this_property": ["Our DFT code, r²SCAN+rVV10 single point with Bader charges (12 atoms, 120 k-points): 1.7 min on 16 vCPUs (Intel Xeon)."]}}